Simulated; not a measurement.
{"formula": "CrCoPt2", "space_group": "P4/mmm", "property": "Bader charges", "method": {"name": "r²SCAN, with Bader's analysis of the density", "program": "our DFT code", "known_error": "In our tests on over 100 crystals, our DFT code's and VASP's mean charges of an element differed by 0.01 e in the median, and by about 0.3 e at most, in perchlorates, where our DFT code's match a calculation with all the electrons."}, "notes": ["A Bader charge is not an oxidation state: in a salt it's usually smaller, and in an alloy it also counts how the atoms share the space.", "Our own script averages the atoms' charges, and gives any maximum of the density on a bond between two like atoms of a non-metal or metalloid to those atoms.", "Electrons between the atoms, as in an electride, count as an atom's unless the density has a maximum there.", "The values leave out spin–orbit coupling.", "The remaining notes are on the crystal's structure and ground state.", "r²SCAN puts the magnetic metals Cr, Fe and Co too low in energy beside many of their compounds, so one that has been made can seem unstable, most of all where that element is among its competing phases.", "r²SCAN can give a metal moments that are too large, or that the real one lacks, and can choose the wrong order."], "structure": {"cell": {"a": 3.879, "c": 3.706}, "sites": [["Cr", "1a", 0, 0, 0], ["Co", "1c", 0.5, 0.5, 0], ["Pt", "2e", 0, 0.5, 0.5]], "relaxed_in": "r²SCAN", "starting_structure": "a calculated one from the Materials Project"}, "values": {"mean_charges_e": {"Cr": 1.07, "Co": 0.47, "Pt": -0.77}, "mean_basin_volumes_Å3": {"Cr": 9.7, "Co": 10.6, "Pt": 17.8}}, "ground_state": {"method": "r²SCAN", "program": "our DFT code", "energy_above_hull_meV_per_atom": 46, "magnetic_order": "ferrimagnetic"}, "run_times": {"this_property": ["Our DFT code, r²SCAN single point with Bader charges (4 atoms, 3,718 k-points, spin-polarised): 2.2 min on 4 vCPUs (AMD EPYC)."]}}